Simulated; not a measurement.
{"fragment": "SiHCl2", "formula": "SiHCl2", "covered_by": "Si*, 21 in the cell, or 13.7 a nm²", "face": "NbSi₂(10-12)", "about": "Part of a network of reactions for the thermal atomic layer deposition of NbSi2 on itself. The slab was cut from the crystal at rev-vdW-DF2's lattice (a = 4.810, c = 6.607 Å), and is 7.6 Å thick, with its lowest 52% of atoms held and Si outermost. In rev-vdW-DF2 it had the lowest surface energy, by only 1 to 3%, of 24 endings of 6 low-index faces that aren't polar, each in its smallest cell, at chemical potentials midway between those of the film's equilibria with its two neighbouring solids. In rev-vdW-DF2's tests of this slab with Cl, CO and an adatom, a finer k-mesh than the energies' moved an energy of adsorption by up to 0.006 eV (0.5%), a wider cell (where the site was the same) by 0.01 eV (1.0%), and more held layers by 0.03 eV (2.5%), where the percentages are of those energies' mean size.", "method": "Plane-wave PAW DFT in our DFT code. rev-vdW-DF2 made the structures and vibrations, from starts that learned potentials proposed, and r²SCAN+rVV10, optB88-vdW and RPBE are single points on those structures. optB88-vdW is close kin to rev-vdW-DF2, so their agreement shows little. RPBE has no dispersion, so it binds large fragments too weakly, to the slab and to each other. A star marks what is adsorbed. Energies are electronic, with no zero-point energy unless they say so. PET-MAD ran with D3 dispersion. The slab is Nb27Si60, with its lowest 45 atoms held, in a cell of 1.53 nm² by 27.5 Å, with a dipole correction. Its k-mesh is 2×2 shifted for structures and 3×3 shifted for energies, which are extrapolated from a Gaussian smearing of 0.2 eV. Each energy had a search for lower electronic states. rev-vdW-DF2's also tested for a magnet, and the other methods have spin only where it found one. In a bond or a structure the slab's atoms are marked (s) and the layer's (l), and z is from the slab's highest atom under the layer alone. Atoms count as bonded within 1.22 times the sum of their covalent radii plus 0.1 Å, and hollows of different stacking aren't told apart. Wavenumbers are with the slab held still, so by the reduced mass the stretch of a bond to one of its atoms is too low, by up to about half where that atom is much the lighter. The layer is held still too, so the stretch of a heavy atom's bond to one of its light atoms can be several times too low. The layer serves as the surface. Its atoms stay near their places in the lowest arrangement found in which all touch the slab, and none of the slab's moves by over about 1.8 Å. Each energy is taken against that layer alone. Whatever the equation names is added to the whole layer. Whether such a layer would form, or last at a process's temperature, isn't tested here.", "the_layer_alone_in_rev-vdW-DF2": {"copies_by_their_bonds": {"Si to 1 Nb and 1 Si": 9, "Si to 1 Si": 4, "Si to 2 Nb and 2 Si": 2, "Si to 1 Nb and 3 Si": 2, "Si to 1 Nb and 2 Si": 2, "Si to 2 Nb and 1 Si": 1, "Si to 2 Si": 1}, "contacts_of_bonding_length_between_copies": {"Si–Si": 29}}, "known_errors": ["Against 9 binding energies of H, O and small molecules on Ru, Rh and Ir, derived from measurements, the mean absolute error was 0.33 eV (29% of the mean size) in rev-vdW-DF2, 0.49 (43%) in r²SCAN+rVV10, 0.33 (29%) in optB88-vdW and 0.29 (25%) in RPBE. In rev-vdW-DF2, all of them were too strong. RPBE's error is mostly that of NH₃ and two alkanes, which it binds too weakly or not at all. In rev-vdW-DF2, 7 differences between them of over 0.2 eV (0.61 on average) were 25% off, and 100% had the right sign. So rev-vdW-DF2 missed our pass mark (0.2 eV and 25%, with differences under 50% off and 85% right in sign). Trends between faces are barely tested. No measured case had a halogen, a precursor or a large ligand, or was on Mo or a compound.", "That check is of clean faces. Among spectators only two values were checked, water's binding among O on Ru and CO's barrier to burning among O on Rh (with 0.44 of a layer, against the measured 0.5), and the mean absolute error was 0.18 eV (20% of the mean size) in rev-vdW-DF2, 0.33 (37%) in r²SCAN+rVV10, 0.18 (21%) in optB88-vdW and 0.27 (30%) in RPBE. These are too few for a pass.", "A lower arrangement may exist. A fragment that is no step's reactant has seldom had such a start.", "Of 161 random states and tops on covered faces, a search twice as long from another seed found one lower by over 0.1 eV for 29 (18%), by 1.12 eV at most, and only a higher one for 25. It found one for 1 of the 2 that had none.", "In 14 random cases with no spin in the narrower cells, VASP's r²SCAN+rVV10 gave the saddles' heights over their two ends within 0.008 eV of this program's on average (1.0% of their mean size), and 0.04 eV at worst."], "search": "The learned potential PET-MAD relaxed 112 starts, and then 64 changes to the lowest. Another learned potential relaxed the lowest again, with more starts. DFT relaxed 5 of the proposed structures.", "reaction": "2 HCl(g) + SiH4(g) → SiHCl2* + 2.5 H2(g)", "its_energy_eV": {"covered": {"rev-vdW-DF2": -2.5, "r²SCAN+rVV10": -2.67, "optB88-vdW": -2.7, "RPBE": -1.84, "range": "0.86 eV, 35% of their mean size (0.20 eV without RPBE)", "signs": "agree"}, "clean": {"rev-vdW-DF2": -2.49, "r²SCAN+rVV10": -2.58, "optB88-vdW": -2.51, "RPBE": -1.56}}, "rise_from_the_clean_face_eV": {"rev-vdW-DF2": -0.01, "r²SCAN+rVV10": -0.09, "optB88-vdW": -0.19, "RPBE": -0.29, "range": "0.28 eV, 193% of their mean size (0.18 eV without RPBE)", "signs": "too near zero to tell"}, "in_rev-vdW-DF2": {"bonded": "Si to 1 Si", "bonded_on_the_clean_face": "Si to 1 Nb and 1 Si; H to 1 Nb", "bonds_to_the_slab_Å": {"Si2–Si(l)": [2.34]}, "own_bonds_Å": {"Cl1–Si2": 2.08, "Si2–H3": 1.49, "Si2–Cl4": 2.08}, "bader_charge_e": -0.23, "bader_charges_e": {"Cl1": -0.75, "Si2": 1.89, "H3": -0.62, "Cl4": -0.74}, "work_function_eV": {"the_layer_alone": 4.68, "with_it": 4.92}, "wavenumbers_cm-1": "22 27 31 100 107 189 300 484 526 707 742 2158", "structure_Å": "Cl1 0.00 0.00 4.93; Si2 2.01 -0.49 4.73; H3 2.24 -1.72 5.55; Cl4 3.15 1.02 5.59; Si(l) 2.54 -0.53 2.45"}, "doubts": ["Some of these results are doubtful; see the notes after them."], "notes_on_the_results": {"doubts": ["SiHCl2* moves an atom of the slab or the layer by 1.15 Å, so it doesn't simply lie on the face as that was cut."]}, "run_times": ["a search for a fragment's layers with the learned potential PET-MAD (120 atoms): 4,608 s on 16 vCPUs (AMD EPYC).", "anneals by molecular dynamics, and relaxations with a learned potential, and not DFT (108 atoms): 109 s on one shared H100.", "relaxations with a learned potential, and not DFT, 2 runs (108 to 112 atoms): 1 to 14 s each on one shared H100.", "rev-vdW-DF2 relaxation of a slab in our DFT code, 10 runs (108 to 112 atoms): 69 to 418 s each on 16 vCPUs (AMD EPYC, Intel Xeon).", "rev-vdW-DF2 single point on a slab in our DFT code, with a search for lower electronic states, 4 runs (108 to 112 atoms): 25 to 226 s each on 16 vCPUs (AMD EPYC).", "a search for a fragment's poses with the learned potential PET-MAD (112 atoms): 548 s on 16 vCPUs (AMD EPYC).", "r²SCAN+rVV10 single point on a slab in our DFT code, with a search for lower electronic states, 2 runs (108 to 112 atoms): 526 to 712 s each on 16 vCPUs (Intel Xeon).", "optB88-vdW single point on a slab in our DFT code, with a search for lower electronic states, 2 runs (108 to 112 atoms): 62 to 140 s each on 16 vCPUs (AMD EPYC, Intel Xeon).", "RPBE single point on a slab in our DFT code, with a search for lower electronic states, 2 runs (108 to 112 atoms): 57 to 109 s each on 16 vCPUs (Intel Xeon).", "rev-vdW-DF2 force constants of an adsorbate by finite differences in our DFT code (112 atoms): 377 s on 16 vCPUs (AMD EPYC)."]}